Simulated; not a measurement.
{"formula": "Zr0.75Nb0.25O2", "space_group": "P2_1/c", "property": "random alloy", "of": {"alloy": "Zr1-xNbxO2", "x": 0.25}, "method": {"name": "r²SCAN on a special quasirandom cell of 48 atoms, at 0 K and without the entropy of mixing; the gap is HSE06's without spin–orbit coupling, from that cell's highest filled level to its lowest empty one", "program": "The DFT code, and icet 4.0 for the arrangement", "known_error": "In our one test on a magnet of a 4d or 5d metal HSE06's gap was about 2 eV wider than the measured one, and in 44 magnetic insulators of 3d metals it missed by 0.7 eV on average."}, "notes": ["The gap is that of one small arrangement, whose outermost levels may lie on a few atoms, so it can differ in a larger cell.", "Without a U, r²SCAN's gap in a compound with moments on an open d shell can be several times too narrow, or missing.", "HSE06 can hold up the moments of an open d shell, and open a false gap in a compound that is really a metal, or make a real gap far too wide.", "r²SCAN can choose the wrong magnetic order for an end member, or give one to a crystal that really has none.", "The cell holds only 4 Nb atoms, so it is a rough stand-in for a random alloy.", "The distances are means over each shared site's 7 nearest atoms.", "The formation energy is relative to bcc Nb, ω-Zr (lower in r²SCAN than its usual form) and O₂ molecules.", "Our list of phases has no other structure of this formula, so none was compared."], "structure": {"cell": {"a": 5.12, "b": 5.18, "c": 5.343, "beta": 100.04}, "sites": [[{"Zr": 0.75, "Nb": 0.25}, "4e", 0.2229, 0.0451, 0.2908], ["O", "4e", 0.0527, 0.7447, 0.5223], ["O", "4e", 0.4356, 0.177, 0.6463]], "relaxed_in": "r²SCAN", "starting_structure": "one between the relaxed ZrO2 and NbO2, both begun in the structure of ZrO2, which is a measured one from the Crystallography Open Database"}, "values": {"band_gap_eV": 1.47, "mixing_energy_meV_per_atom": 17.1, "interaction_parameter_eV_per_shared_site": 0.273, "formation_energy_eV_per_atom": -3.474, "net_spin_moment_μB_per_atom": null, "mean_sizes_of_spin_moments_in_atomic_spheres_μB": {"Nb": 0.42}, "density_g_per_cm3": 5.89, "volume_Å3_per_atom": 11.63, "volume_above_vegards_law_percent": 0.5, "mean_nearest_neighbour_distances_Å": {"Zr–O": 2.16, "Nb–O": 2.13}}, "ground_state": {"method": "r²SCAN", "program": "dft", "energy_above_hull_meV_per_atom": 30}, "notes_on_the_results": {"notes": ["Among measured and predicted phases the hull is of ZrO2 (P2_1/c) and NbO2 (I4_1/a), and lies 13 meV per atom below the end members in this structure, from which the mixing energy is taken.", "The cell's spins were started in the antiferromagnetic order that was found for NbO2. No other start was tried, so a lower state may exist, and a real alloy's spins may be disordered. The mixing energy is taken from each end member's own lowest state, which for ZrO2 has no moments.", "The cell's net moment of 0.04 μB per atom doesn't count as a value, since it depends on how this one arrangement shares the atoms between the two directions of spin.", "The structure is the supercell's average, in ZrO2's symmetry, and the atoms lie up to 0.12 Å from its sites. A learned potential took the relaxation's first steps, and DFT finished it."]}, "run_times": {"this_property": ["r²SCAN single point, 9 runs (12 atoms): from 7 s (150 k-points, light settings) to 3.1 min (80 k-points, spin-polarised) on 4 vCPUs, summing to 7.1 min.", "r²SCAN single point, 13 runs: from 14 s (24 atoms, 72 k-points, spin-polarised, light settings) to 26 min (48 atoms, 180 k-points, spin-polarised) on 16 vCPUs (AMD EPYC), summing to 33 min.", "r²SCAN relaxation (12 atoms, 72 k-points, 6 steps): 70 s on 4 vCPUs (Intel Xeon).", "r²SCAN relaxation, 3 runs: from 44 s (12 atoms, 288 k-points, 10 steps) to 34 min (48 atoms, 80 k-points, spin-polarised, 7 steps) on 16 vCPUs (AMD EPYC), summing to 39 min.", "r²SCAN single point with band energies, 6 runs: from 5 s (12 atoms, 72 k-points, bands at 148 k-points) to 44 min (48 atoms, 180 k-points, bands at 179 k-points, spin-polarised) on 16 vCPUs, summing to 76 min.", "r²SCAN single point with band energies, 2 runs (12 atoms, 72 k-points): 6 s (bands at 31 k-points) and 6 s (bands at 10 k-points) on 4 vCPUs (Intel Xeon).", "The learned potential PET-MAD, first guess at the structure, which DFT may not use (12 atoms): 16 s on 4 vCPUs (AMD EPYC).", "The learned potential PET-OMat, relaxations of the shaken end members, with the choice of their supercell (48 atoms): 42 s on 4 vCPUs (AMD EPYC).", "icet and the learned potential PET-OMat, search for a special quasirandom structure, and its relaxation to start DFT from (48 atoms): 37 s on 4 vCPUs (AMD EPYC).", "r²SCAN relaxation, with its SCF unconverged (48 atoms, 80 k-points, spin-polarised): 22 min on 16 vCPUs (AMD EPYC).", "r²SCAN relaxation, unconverged (48 atoms, 80 k-points, spin-polarised, 6 steps): 32 min on 32 vCPUs (AMD EPYC).", "HSE06 single point with band energies (48 atoms, 18 k-points, bands at 3 k-points, spin-polarised): 10 min on 32 vCPUs (AMD EPYC).", "Together these used 68 vCPU-hours.", "Its runs, timed or not, include those on its pure end members."]}}